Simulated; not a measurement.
{"formula": "NiMnTe6", "space_group": "R-3", "property": "Bader charges", "method": {"name": "r²SCAN, with Bader's analysis of the density", "program": "our DFT code", "known_error": "In our tests on over 100 crystals, our DFT code's and VASP's mean charges of an element differed by 0.01 e in the median, and by about 0.3 e at most, in perchlorates, where our DFT code's match a calculation with all the electrons."}, "notes": ["A Bader charge is not an oxidation state: in a salt it's usually smaller, and in an alloy it also counts how the atoms share the space.", "Our own script averages the atoms' charges, and gives any maximum of the density on a bond between two like atoms of a non-metal or metalloid to those atoms.", "Electrons between the atoms, as in an electride, count as an atom's unless the density has a maximum there.", "The values leave out spin–orbit coupling.", "The remaining notes are on the crystal's structure and ground state.", "r²SCAN can give a metal moments that are too large, or that the real one lacks, and can choose the wrong order."], "structure": {"cell": {"a": 6.736, "c": 15.662}, "sites": [["Ni", "3a", 0, 0, 0], ["Mn", "3b", 0, 0, 0.5], ["Te", "18f", 0.0208, 0.3227, 0.7522]], "relaxed_in": "r²SCAN", "starting_structure": "a calculated one from the Alexandria database"}, "values": {"mean_charges_e": {"Ni": 0.09, "Mn": 0.81, "Te": -0.15}, "mean_basin_volumes_Å3": {"Ni": 12.7, "Mn": 13.2, "Te": 29.9}}, "ground_state": {"method": "r²SCAN", "program": "our DFT code", "energy_above_hull_meV_per_atom": 151, "magnetic_order": "antiferromagnetic"}, "run_times": {"this_property": ["Our DFT code, r²SCAN single point with Bader charges (16 atoms, 256 k-points, spin-polarised): 54 s on 16 vCPUs (Intel Xeon)."]}}